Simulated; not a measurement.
{"property": "binding of a point defect to a dislocation", "host": "GaSb", "host_structure": "zinc-blende", "dislocation": "30° Shockley partial", "burgers_vector": "1/6⟨112⟩, 2.50 Å long", "line": "⟨110⟩", "glide_plane": "{111}", "core": "Sb core", "form": "glide set, with its core atoms paired along the line", "defect": "Au in place of Ga", "series": ["Substitutes for Ga, and its vacancy, at the 30° Shockley partial (Sb core) in GaSb, by defect", "Au in place of Ga at the dislocations of GaSb, by dislocation"], "definition": "The defect's energy in the perfect crystal less that at its best place found at the core, each over the same cell without it, so that a positive value means attraction. The defect is defined by the atoms added and removed, and may take any shape. The main value has the Fermi level at the middle of each method's own gap, and on each side the charge that HSE06 makes stable there, among those found. The cores' own bands keep their filling.", "cell": "A periodic cell of 576 atoms, 17.3 Å long along the line, has two straight dislocations of opposite sign, joined by a ribbon of intrinsic stacking fault. Each lies 21 Å from the nearest other, and the cell was strained to cancel its mean stress, except along the line. The two cores are chemically unlike, and can carry opposite charges, which shifts each one's electrostatic potential. One dislocation takes the defect.", "method": "Plane-wave PAW DFT in our DFT code, at 0 K, with no vibrations or spin–orbit coupling. Every run has a cutoff of 330 eV (the middle of its fade, and below the program's default for many elements), with our DFT code's larger frozen core for Sb, and Gaussian smearing of 0.01 eV. r²SCAN relaxed the structures, at its own lattice. The values in HSE06 and a dielectric-dependent r²SCAN hybrid (6.4% exact exchange, which is 1/ε∞ in r²SCAN) are single points on those. Each supercell's energy follows our DFT code's search for lower electronic states, magnetic ones included. The reference is a perfect supercell of 576 atoms with the same length along the line. Forces are under 0.02 eV/Å, at the k-point (¼, ¼, ¼). Charged cells have Kumagai and Oba's correction, with r²SCAN's static permittivity (a mean of 16.8), and the two cells are aligned by the potential at the atoms farthest from the cores. A charge counts only where our own test finds its carriers bound to the defect, and not spread through the cell or along a core. A carrier that only a hybrid's own relaxation would trap is missed.", "search": "At the core the learned potential PET-MAD made 68 relaxations, from unlike sites and from random leaps. At each charge of the main search another learned potential relaxed 48 starts. DFT relaxed 20 structures: the lowest of those and some sites picked for their strain or bonding, and at other charges its own lowest and some with a bond opened. The perfect crystal was searched likewise, with 6 in DFT.", "known_errors": "This kind of calculation missed its small check against measurements. In Si, r²SCAN binds neutral O 44% and neutral B 90% more strongly than measured, and neutral Au 53% more weakly, though measurements average over sites. A weaker check of sites, mostly against images of nitride alloys, passed with 9 of 10: in eight cases in GaN, AlN and diamond (four from one experiment) r²SCAN puts the solute on the observed side of the core, as its size alone would, and in GaN it picks the dislocation that gathers more Al, but not the one that gathers more Mg. Binding energies in other hosts, and the charge levels, are unchecked. In 15 repeats, a cell with 1.8 times the atoms changed r²SCAN's binding by 0.025 eV (3%) on average, and by up to 0.08 eV (20%) for a charged dopant in GaAs. In 5, a longer line changed it by 0.016 eV (1%) on average. In 29 random cases, two searches from different seeds, one twice as wide and neither with exchanges of atoms, gave main values within 0.05 eV in 25. For a vacancy and an interstitial in SiC they differed by 0.6 and 0.7 eV (19 and 66%). In 6 cases the energy at some charge differed by over 0.1 eV, so the other charges and the levels are less sure. On 67 bindings in 14 semiconductors, r²SCAN in VASP differed by 0.024 eV (2%) on average, and at most by 0.18 eV (43%), for Cu in InP. That leaves out five in which VASP ended in another spin state, and those in which it gave no value. In 58 tests of r²SCAN, PBEsol and RPBE on small cells, these settings gave forces within 0.5% of those at 600 eV with the default cores.", "doubts": ["A charged defect's binding here includes the electrostatic potential of a charged line, which depends on the distance to the other core, and in a real crystal on its screening.", "Some of these results are doubtful; see the notes after them."], "charge": {"at_the_core": -1, "in_the_perfect_crystal": -2}, "binding_energy_eV": {"r²SCAN": 0.8, "HSE06": 0.78, "dielectric-dependent r²SCAN hybrid": 0.8}, "agreement": "All find attraction. They span 0.02 eV, or 3% of their mean size.", "by_charge": {"+2": {"r²SCAN at the core": "leaves holes in a band", "r²SCAN in the perfect crystal": "leaves holes in a band"}, "0": {"r²SCAN at the core": "4 Sb at 2.68–2.69 Å, 0.0 μB", "r²SCAN in the perfect crystal": "4 Sb at 2.65–2.66 Å, 0.0 μB", "binding_eV": {"r²SCAN": 0.9, "HSE06": 1.02}}, "−1": {"r²SCAN at the core": "4 Sb at 2.68–2.69 Å, 1.0 μB", "r²SCAN in the perfect crystal": "4 Sb at 2.64–2.66 Å, 1.0 μB", "binding_eV": {"r²SCAN": 0.78, "HSE06": 0.86}}, "−2": {"r²SCAN at the core": "4 Sb at 2.65–2.67 Å, 0.0 μB", "r²SCAN in the perfect crystal": "4 Sb at 2.64 Å, 0.0 μB", "binding_eV": {"r²SCAN": 0.6, "HSE06": 0.63}}}, "charge_levels": {"about": "Transitions between the charges that count, in eV above the perfect crystal's valence edge, so with no shallow, hydrogen-like ones. HSE06 has only the charges that r²SCAN makes stable, or nearly so, in or near its gap, at the core or in the crystal. The core's are given only within the window in which the clean core stays neutral, as judged by the clean array's bands and by opening a bond to trap two carriers.", "r²SCAN": {"crystal's_gap": 0.42, "in_the_perfect_crystal": {"0/−1": 0.1, "−1/−2": 0.23}, "window": [0.09, 0.36], "at_the_core": {"0/−1": 0.22}, "binding_eV_with_the_Fermi_level_at_the_window's_ends": [0.9, 0.65]}, "HSE06": {"crystal's_gap": 0.78, "in_the_perfect_crystal": {"0/−1": 0.14, "−1/−2": 0.31}, "window": [0.1, 0.65], "at_the_core": {"0/−1": 0.31, "−1/−2": 0.55}, "binding_eV_with_the_Fermi_level_at_the_window's_ends": [1.02, 0.63]}}, "by_place": {"about": "r²SCAN's binding at each unlike place that it relaxed, with the charge 0 there and in the perfect crystal. It leaves out 2 where the defect didn't hold that charge or the other dislocation changed, which may be lower.", "columns": ["x from the core's middle (Å)", "y", "the clean site's volume (% over the crystal's)", "nearest atoms", "binding (eV)"], "rows": [[-2.4, -0.1, 7.0, "4 Sb at 2.68–2.69 Å", 0.9], [2.1, -0.1, 7.4, "4 Sb at 2.67–2.70 Å", 0.81], [-8.9, -10.8, 0.1, "4 Sb at 2.64–2.65 Å", 0.11, "between the dislocations"], [1.1, -7.4, -2.6, "4 Sb at 2.62–2.65 Å", 0.06]]}, "structures_in_r²SCAN": {"about": "Of the main states. Atoms are given in Å from the guest, with z along the line, and at the core y normal to {111}. The crystal's nearest neighbours are 2.66 Å apart. A Löwdin charge depends on its basis, and suits only a comparison of the two places.", "clean_core": {"period_ang": 8.67, "in_8.67_ang_of_line": {"rings_of_3_4_5_or_7_atoms": {"5": 3}, "atoms_without_their_four_usual_neighbours": {"Sb bonded to 3 Ga and 1 Sb": 2}}, "shortest_and_longest_bonds_ang": {"Ga–Sb": [2.61, 2.76], "Sb–Sb": [2.93, 2.93]}, "least_and_greatest_bond_angle_deg": [92, 123]}, "at_the_core": {"ang_from_the_core's_middle": 2.4, "side": "level with its middle", "clean_site's_Voronoi_volume_percent_over_the_crystal's": 7.0, "clean_site's_neighbours": {"Sb": 4}, "electron's_potential_energy_at_the_clean_site_over_the_far_atoms'_eV": -0.22, "nearest_atoms": "4 Sb at 2.68–2.69 Å", "ang_off_its_site": 0.01, "host_atoms_that_moved_over_0.3_bonds": 0, "Lowdin_charge_e": 0.53, "moment_added_to_the_cell_muB": 1.0, "guest's_Hirshfeld_moment_muB": 0.15, "charge_correction_eV": 0.05, "atoms": ["Au 0.00 0.00 0.00", "Sb -1.27 -0.86 2.19", "Sb 0.37 2.57 0.67", "Sb 2.21 -1.04 -1.12", "Sb -1.43 -1.00 -2.05", "Ga -0.93 3.48 -1.50", "Ga -0.19 -0.02 -4.15", "Ga 2.19 -3.62 -0.43", "Ga -3.84 0.00 -1.92", "Ga -1.48 -3.53 2.10", "Ga -3.74 -0.01 2.41", "Sb -0.29 -4.48 -0.12", "Ga -0.24 0.03 4.49", "Sb 0.27 2.60 -3.72", "Ga -1.54 -3.63 -2.27", "Ga -0.96 3.55 2.73", "Ga 2.87 3.47 0.96", "Ga 4.59 -0.02 -0.78", "Sb -3.51 2.64 -1.65", "Sb 2.19 -1.13 -4.02"]}, "in_the_perfect_crystal": {"nearest_atoms": "4 Sb at 2.64 Å", "ang_off_its_site": 0.0, "host_atoms_that_moved_over_0.3_bonds": 0, "Lowdin_charge_e": 0.54, "moment_added_to_the_cell_muB": 0.0, "charge_correction_eV": 0.17, "atoms": ["Au 0.00 0.00 0.00", "Sb 1.25 -0.88 2.15", "Sb 0.00 2.64 0.00", "Sb 1.25 -0.88 -2.15", "Sb -2.49 -0.88 0.00", "Ga 0.05 -0.04 4.32", "Ga 0.05 -0.04 -4.32", "Ga -3.76 -0.04 -2.13", "Ga -1.22 3.56 2.13", "Ga -1.22 3.56 -2.13", "Ga -3.76 -0.04 2.13", "Ga 2.46 3.56 0.00", "Ga -2.54 -3.50 0.00", "Ga 3.73 -0.04 2.20", "Ga 1.28 -3.50 -2.20", "Ga 1.28 -3.50 2.20", "Ga 3.73 -0.04 -2.20"]}}, "notes_on_the_results": {"doubts": ["Our DFT code warned of gap_may_close in HSE06 and the dielectric-dependent r²SCAN hybrid."]}, "run_times": ["r²SCAN relaxation of the host alone in the dipole's cell, with a search for lower electronic states, in our DFT code (576 atoms): 65 s on one H100.", "a search of a defect's sites and shapes, with the learned potential PET-MAD, 2 runs (576 atoms): 147 to 199 s each on 16 vCPUs (AMD EPYC, Intel Xeon).", "r²SCAN relaxation of the defect in the dipole's cell, with a search for lower electronic states, in our DFT code, 20 runs (576 atoms): 79 to 191 s each on one H100.", "relaxations with a learned potential, and not DFT, 8 runs (576 atoms): 3 to 11 s each on one shared H100.", "HSE06 single point of the defect in the dipole's cell, with a search for lower electronic states, in our DFT code, 3 runs (576 atoms): 162 to 167 s each on one H100.", "HSE06 single point of the host alone in the dipole's cell, with a search for lower electronic states, in our DFT code (576 atoms): 136 s on one H100.", "r²SCAN relaxation of carriers that the clean core traps, in the dipole's cell, with a search for lower electronic states, in our DFT code, 2 runs (576 atoms): 65 to 72 s each on one H100.", "HSE06 single point of carriers that the clean core traps, in the dipole's cell, with a search for lower electronic states, in our DFT code (576 atoms): 144 s on one H100.", "dielectric-dependent r²SCAN hybrid single point of the defect in the dipole's cell, with a search for lower electronic states, in our DFT code (576 atoms): 183 s on one H100.", "dielectric-dependent r²SCAN hybrid single point of the host alone in the dipole's cell, with a search for lower electronic states, in our DFT code (576 atoms): 178 s on one H100.", "r²SCAN relaxation of the host alone in the perfect supercell, with a search for lower electronic states, in our DFT code (576 atoms): 57 s on one H100.", "r²SCAN relaxation of the defect in the perfect supercell, with a search for lower electronic states, in our DFT code, 6 runs (576 atoms): 79 to 133 s each on one H100.", "HSE06 single point of the defect in the perfect supercell, with a search for lower electronic states, in our DFT code, 3 runs (576 atoms): 164 to 218 s each on one H100.", "HSE06 single point of the host alone in the perfect supercell, with a search for lower electronic states, in our DFT code (576 atoms): 136 s on one H100.", "dielectric-dependent r²SCAN hybrid single point of the defect in the perfect supercell, with a search for lower electronic states, in our DFT code (576 atoms): 179 s on one H100.", "dielectric-dependent r²SCAN hybrid single point of the host alone in the perfect supercell, with a search for lower electronic states, in our DFT code (576 atoms): 161 s on one H100."]}